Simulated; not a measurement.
{"material": "amorphous Hf₀.₉Mg₀.₁O₁.₉ on Ge", "family": "amorphous insulators on silicon, germanium and other cubic channels", "design": {"channel": "Ge", "host": "Hf", "guest": "Mg", "share": 0.1, "nitrogen": 0}, "what": "one cell of amorphous Hf₀.₉Mg₀.₁O₁.₉", "formula": "Hf32Mg4O68", "method": "Quenched from the melt with the learned potential PET-MAD, which also gave the vibrations, and relaxed with its cell in r²SCAN (our DFT code). The gap with vibrations is from one snapshot, so its difference from the gap at rest is noisy. A gap is at Γ. It passes over one filled level for every 20 anions, and up to as many empty ones that are spread over fewer than ten atoms. The optical permittivity is from r²SCAN in VASP.", "check_against_measurements": {"summary": "This method failed its check, against internal photoemission from one group on 12 channels and photoemission from seven groups on silicon. Between channels, a change in the insulator's conduction edge over the channel's valence edge was 0.68 eV off (root mean square), where 0.5 was allowed and predicting no change gives 0.70. A change of insulator was 0.69 eV off for electrons, against 0.64, and 0.87 for holes, against 0.92. Without silica, both were about twice as far off as predicting no change. Against internal photoemission, the conduction edges of insulators other than silica lay 0.5 eV too low on silicon, on average, and 0.5 eV too high on germanium. Barriers for holes were 0.7 eV too high on average, and Al₂O₃'s and HfO₂'s on silicon 0.9 to 2.3 eV too high. Nine of the alloy channels weren't compared, SiGe among them. The channel's gap, which the barrier for electrons subtracts, is unchecked, as are the density, the permittivity and the bonds.", "properties": {}}, "caveats": ["By our own rule, a cell is partly crystallised if its cations' strongest Bragg peak is over half a perfect crystal's. Glassy ones have 0.15 to 0.4 of it, and some lie between.", "The hybrid's gaps of these glasses can miss those of real films by about 2 eV either way. Silica's is 9.9 eV against a measured 8.9 (Afanas'ev and Stesmans, 2000)."], "quench_ps": 13.8, "partly_crystallised": false, "density_g_cm3": 8.94, "optical_permittivity_zz": 4.185, "gap_ev": {"r2scan": 4.561, "hse06": 5.634, "dielectric_dependent_pbe0": 6.293, "dielectric_dependent_pbe0_with_vibrations": 5.755}, "cations": {"Hf": {"anions_around": 6.688, "median_bond_angstrom": 2.125}, "Mg": {"anions_around": 5.0, "median_bond_angstrom": 2.085}}, "largest_force_left_ev_angstrom": 0.034, "structure_from_learned_potential": {"lattice_angstrom": [[10.875, 0.0, 0.0], [0.0, 10.875, 0.0], [0.0, 0.0, 10.875]], "sites_fractional": [["O", 0.0775, 0.3454, 0.2433], ["O", 0.1569, 0.523, 0.6765], ["Hf", 0.6051, 0.6011, 0.9664], ["O", 0.5602, 0.4638, 0.376], ["Hf", 0.165, 0.1791, 0.8963], ["Mg", 0.2332, 0.6418, 0.5547], ["O", 0.242, 0.8132, 0.6475], ["O", 0.716, 0.4545, 0.8857], ["Mg", 0.2154, 0.4194, 0.358], ["O", 0.0599, 0.2969, 0.002], ["O", 0.2149, 0.025, 0.7826], ["O", 0.5902, 0.7911, 0.0014], ["Hf", 0.9099, 0.6822, 0.0238], ["O", 0.2639, 0.1516, 0.0553], ["O", 0.5024, 0.2353, 0.9704], ["Hf", 0.5675, 0.0481, 0.5964], ["Hf", 0.4096, 0.5854, 0.274], ["O", 0.6441, 0.4286, 0.6517], ["Hf", 0.6905, 0.844, 0.1627], ["O", 0.6838, 0.6181, 0.5387], ["Hf", 0.1143, 0.4744, 0.0888], ["O", 0.4978, 0.1652, 0.7288], ["Hf", 0.1807, 0.8868, 0.9105], ["Hf", 0.4177, 0.7828, 0.716], ["O", 0.4342, 0.9718, 0.9682], ["Hf", 0.9184, 0.6909, 0.4407], ["O", 0.4928, 0.9273, 0.1927], ["O", 0.9965, 0.214, 0.7945], ["O", 0.9391, 0.4502, 0.7589], ["O", 0.8117, 0.2116, 0.0217], ["O", 0.0832, 0.4069, 0.4773], ["Mg", 0.6133, 0.9516, 0.8949], ["O", 0.9897, 0.0061, 0.5798], ["Hf", 0.1767, 0.9881, 0.5868], ["O", 0.8519, 0.6535, 0.8519], ["O", 0.2227, 0.5676, 0.2288], ["Hf", 0.0658, 0.342, 0.6463], ["Hf", 0.3493, 0.2268, 0.608], ["O", 0.8572, 0.8535, 0.0703], ["O", 0.5332, 0.2075, 0.5013], ["O", 0.3638, 0.0381, 0.5499], ["Hf", 0.3826, 0.9522, 0.3602], ["Hf", 0.4445, 0.0985, 0.0956], ["O", 0.9189, 0.6477, 0.6214], ["Hf", 0.879, 0.3439, 0.914], ["O", 0.9319, 0.4877, 0.0311], ["O", 0.804, 0.0049, 0.8244], ["Hf", 0.7552, 0.5673, 0.711], ["O", 0.2044, 0.9252, 0.4057], ["O", 0.3397, 0.7713, 0.2778], ["O", 0.6072, 0.6568, 0.7833], ["O", 0.9827, 0.8491, 0.3384], ["Hf", 0.7122, 0.5287, 0.2641], ["Hf", 0.0261, 0.622, 0.772], ["O", 0.5756, 0.2068, 0.2013], ["O", 0.2304, 0.3067, 0.7706], ["O", 0.3349, 0.7748, 0.8866], ["O", 0.482, 0.7252, 0.5433], ["O", 0.0427, 0.6635, 0.1461], ["Hf", 0.1469, 0.7609, 0.2705], ["O", 0.8731, 0.164, 0.3644], ["O", 0.3768, 0.3946, 0.2308], ["O", 0.375, 0.1159, 0.2809], ["Hf", 0.8609, 0.1236, 0.6894], ["Hf", 0.2923, 0.4798, 0.8182], ["O", 0.5462, 0.9334, 0.4477], ["O", 0.939, 0.0852, 0.1631], ["O", 0.4328, 0.6219, 0.0763], ["O", 0.7452, 0.063, 0.5602], ["O", 0.4779, 0.4674, 0.8907], ["Hf", 0.8787, 0.9828, 0.4189], ["O", 0.7381, 0.9739, 0.2913], ["Hf", 0.9344, 0.3403, 0.384], ["Hf", 0.766, 0.1634, 0.203], ["O", 0.3236, 0.3027, 0.4461], ["Hf", 0.4784, 0.278, 0.3463], ["O", 0.0628, 0.0299, 0.9609], ["Hf", 0.4025, 0.808, 0.0698], ["O", 0.1055, 0.6728, 0.4288], ["O", 0.0419, 0.7784, 0.8811], ["O", 0.2757, 0.4095, 0.0018], ["Hf", 0.5815, 0.3219, 0.7923], ["O", 0.5492, 0.9134, 0.7266], ["O", 0.4229, 0.3879, 0.6732], ["Hf", 0.4485, 0.3839, 0.059], ["O", 0.8028, 0.8348, 0.5076], ["O", 0.8696, 0.5171, 0.3812], ["O", 0.7437, 0.6426, 0.0984], ["O", 0.1665, 0.1795, 0.59], ["O", 0.9112, 0.2771, 0.5685], ["O", 0.7509, 0.245, 0.781], ["O", 0.3743, 0.6038, 0.6999], ["Hf", 0.5033, 0.5317, 0.5651], ["O", 0.2186, 0.8564, 0.0918], ["O", 0.6886, 0.0134, 0.0621], ["Hf", 0.8774, 0.0249, 0.9947], ["O", 0.1405, 0.5577, 0.9104], ["O", 0.3466, 0.5484, 0.4471], ["O", 0.777, 0.7141, 0.3107], ["Mg", 0.0893, 0.1843, 0.1509], ["O", 0.6, 0.4688, 0.1204], ["O", 0.5676, 0.6942, 0.2808], ["Hf", 0.6402, 0.7713, 0.4447], ["O", 0.7851, 0.3492, 0.2518]]}, "structure_after_r2scan": {"lattice_angstrom": [[10.898, 0.066, 0.155], [0.066, 10.848, -0.017], [0.155, -0.017, 10.839]], "sites_fractional": [["O", 0.0767, 0.3479, 0.2396], ["O", 0.1538, 0.523, 0.6729], ["Hf", 0.6108, 0.5976, 0.9748], ["O", 0.5588, 0.4615, 0.3776], ["Hf", 0.1658, 0.1774, 0.8926], ["Mg", 0.2321, 0.6517, 0.5599], ["O", 0.153, 0.7953, 0.6858], ["O", 0.7162, 0.4537, 0.8877], ["Mg", 0.2137, 0.4256, 0.3566], ["O", 0.0603, 0.2976, 0.9979], ["O", 0.2225, 0.0235, 0.7776], ["O", 0.594, 0.791, 0.9953], ["Hf", 0.9135, 0.6775, 0.0185], ["O", 0.2649, 0.1604, 0.053], ["O", 0.5035, 0.2414, 0.974], ["Hf", 0.564, 0.0485, 0.5944], ["Hf", 0.4124, 0.5884, 0.2718], ["O", 0.6427, 0.4267, 0.6529], ["Hf", 0.689, 0.8438, 0.1646], ["O", 0.687, 0.6131, 0.5381], ["Hf", 0.1079, 0.4751, 0.0888], ["O", 0.4924, 0.1688, 0.728], ["Hf", 0.1807, 0.8778, 0.8936], ["Hf", 0.4763, 0.7621, 0.7437], ["O", 0.4447, 0.9786, 0.9694], ["Hf", 0.9231, 0.6864, 0.4342], ["O", 0.4927, 0.9292, 0.1923], ["O", 0.9955, 0.2108, 0.7922], ["O", 0.9323, 0.4466, 0.7546], ["O", 0.8184, 0.2059, 0.0218], ["O", 0.079, 0.4034, 0.4741], ["Mg", 0.6263, 0.9627, 0.8987], ["O", 0.9869, 0.0105, 0.575], ["Hf", 0.1696, 0.9864, 0.594], ["O", 0.854, 0.6556, 0.844], ["O", 0.225, 0.5702, 0.2248], ["Hf", 0.0608, 0.3446, 0.6452], ["Hf", 0.3448, 0.2282, 0.608], ["O", 0.8561, 0.8465, 0.076], ["O", 0.5296, 0.2079, 0.4991], ["O", 0.3617, 0.0375, 0.5523], ["Hf", 0.3839, 0.9518, 0.3638], ["Hf", 0.4436, 0.103, 0.0987], ["O", 0.9193, 0.6365, 0.6128], ["Hf", 0.8796, 0.3418, 0.9135], ["O", 0.9259, 0.4839, 0.0337], ["O", 0.8109, 0.0037, 0.8273], ["Hf", 0.7697, 0.5531, 0.707], ["O", 0.2122, 0.9084, 0.4241], ["O", 0.3408, 0.7739, 0.2697], ["O", 0.6134, 0.653, 0.7853], ["O", 0.9892, 0.8482, 0.3355], ["Hf", 0.7133, 0.5273, 0.2637], ["Hf", 0.033, 0.6534, 0.7585], ["O", 0.5764, 0.199, 0.2054], ["O", 0.2272, 0.3085, 0.7674], ["O", 0.3457, 0.7805, 0.8809], ["O", 0.4928, 0.7301, 0.559], ["O", 0.037, 0.6567, 0.15], ["Hf", 0.1497, 0.7552, 0.2641], ["O", 0.8756, 0.162, 0.3612], ["O", 0.3744, 0.3956, 0.2313], ["O", 0.3681, 0.1161, 0.285], ["Hf", 0.858, 0.124, 0.6888], ["Hf", 0.2844, 0.4859, 0.8105], ["O", 0.5463, 0.931, 0.4471], ["O", 0.9433, 0.0789, 0.161], ["O", 0.4354, 0.6267, 0.0744], ["O", 0.7429, 0.0628, 0.5607], ["O", 0.4769, 0.4726, 0.8877], ["Hf", 0.8804, 0.9813, 0.4162], ["O", 0.7397, 0.9703, 0.2934], ["Hf", 0.9322, 0.338, 0.3844], ["Hf", 0.767, 0.161, 0.201], ["O", 0.3225, 0.3116, 0.4497], ["Hf", 0.4775, 0.2804, 0.3459], ["O", 0.0718, 0.0276, 0.957], ["Hf", 0.4024, 0.8136, 0.0668], ["O", 0.1086, 0.666, 0.4245], ["O", 0.0259, 0.7888, 0.9001], ["O", 0.2691, 0.4232, 0.9961], ["Hf", 0.5775, 0.3217, 0.793], ["O", 0.5663, 0.9201, 0.7304], ["O", 0.4185, 0.3932, 0.6724], ["Hf", 0.4383, 0.392, 0.0546], ["O", 0.8087, 0.8314, 0.508], ["O", 0.8701, 0.5149, 0.3754], ["O", 0.7426, 0.64, 0.0994], ["O", 0.1636, 0.1771, 0.5892], ["O", 0.9067, 0.2779, 0.5683], ["O", 0.7456, 0.242, 0.7845], ["O", 0.3667, 0.6149, 0.698], ["Hf", 0.5039, 0.5301, 0.5627], ["O", 0.2177, 0.85, 0.0806], ["O", 0.6958, 0.0122, 0.0653], ["Hf", 0.8879, 0.0127, 0.9957], ["O", 0.1251, 0.5686, 0.9031], ["O", 0.3499, 0.5625, 0.447], ["O", 0.7798, 0.7134, 0.3094], ["Mg", 0.0891, 0.1855, 0.148], ["O", 0.5911, 0.4698, 0.1262], ["O", 0.569, 0.6941, 0.2883], ["Hf", 0.6477, 0.7708, 0.4483], ["O", 0.7813, 0.3463, 0.2529]]}, "run_times": ["r²SCAN and HSE06 on the channel's crystal in our DFT code (8 atoms): 44 s on 16 vCPUs (Intel Xeon).", "melt, quench and vibrations of the glass with PET-MAD, 6 runs (104 atoms): 1,799 to 2,653 s each on 4 vCPUs (AMD EPYC).", "r²SCAN relaxation of the glass in our DFT code, 6 runs (104 atoms): 200 to 712 s each on 16 vCPUs (AMD EPYC).", "levels of the glass in our DFT code, once with HSE06 and twice with dielectric-dependent PBE0, 6 runs (104 atoms): 451 to 629 s each on 16 vCPUs (AMD EPYC).", "melt and quench of the insulator on the channel with PET-MAD, 10 runs (226 atoms): 525 to 1,452 s each on 16 vCPUs (AMD EPYC, Intel Xeon).", "r²SCAN relaxation of the stack in our DFT code, 10 runs (226 atoms): 323 to 952 s each on 16 vCPUs (Intel Xeon)."]}